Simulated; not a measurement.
{"formula": "Ba4SbP", "space_group": "P4/mmm", "property": "relaxed structure and formation energy", "method": {"name": "r²SCAN+rVV10", "program": "dft"}, "notes": ["A learned potential took the relaxation's first steps, and DFT finished it. No distortion of lower symmetry was looked for, except any that an order of spins or orbitals brings, so the crystal may be unstable against one.", "The values with spin–orbit coupling rest on a further run, with no atom moved. All the others leave it out.", "The hull is built from a list of measured and predicted phases of these elements, in the same method. Most of those were relaxed by a learned potential and then loosely by DFT, which in a few left the potential's cell as it was.", "The states at the Fermi level are averaged over about 0.1 eV.", "The formation energy is relative to bcc Ba, rhombohedral Sb and black P (measured enthalpies usually start from red P or else from white P, which lies higher).", "Our list of phases has no other structure of this formula, so none was compared."], "structure": {"cell": {"a": 5.574, "c": 7.95}, "sites": [["Ba", "4i", 0, 0.5, 0.2715], ["Sb", "1a", 0, 0, 0], ["P", "1d", 0.5, 0.5, 0.5]], "relaxed_in": "r²SCAN+rVV10", "before_relaxation": {"source": "a calculated one from the Alexandria database", "space_group": "P4/mmm", "cell": {"a": 5.637, "c": 8.063}, "sites": [["Ba", "4i", 0, 0.5, 0.2702], ["Sb", "1a", 0, 0, 0], ["P", "1d", 0.5, 0.5, 0.5]]}}, "values": {"formation_energy_eV_per_atom": -1.055, "energy_above_hull_meV_per_atom": 52, "cohesive_energy_eV_per_atom": 3.6, "band_gap_eV": 0.0, "states_at_fermi_level_per_eV_per_atom": 0.49, "unenhanced_sommerfeld_coefficient_mJ_per_K2_per_mol_of_atoms": 1.16, "density_g_per_cm3": 4.72, "volume_Å3_per_atom": 41.17, "magnetic_order": "none", "formation_energy_with_spin_orbit_eV_per_atom": -1.056, "band_gap_with_spin_orbit_eV": 0.0, "states_at_fermi_level_with_spin_orbit_per_eV_per_atom": 0.49, "dimensions_of_bonding": 3, "is_polar": false, "nearest_neighbours_Å": {"Ba–P": 3.33, "Ba–Sb": 3.53}, "neighbours": {"Ba": "2 P at 3.33 Å and 2 Sb at 3.53 Å", "Sb": "8 Ba at 3.53 Å [cube]", "P": "8 Ba at 3.33 Å [PBa₈ cube]"}, "shortest_distances_of_other_pairs_Å": {"Ba–Ba": 3.63}, "lowest_mixture_of_other_formulas": [{"formula": "Ba5Sb2P", "space_group": "Pnma", "share_of_atoms": 0.444, "formation_energy_eV_per_atom": -1.256, "structure_is_by_analogy": true}, {"formula": "Ba5SbP2", "space_group": "I4/mcm", "share_of_atoms": 0.444, "formation_energy_eV_per_atom": -1.235, "structure_is_by_analogy": true}, {"formula": "Ba", "share_of_atoms": 0.111}], "energy_above_that_mixture_meV_per_atom": 52}, "notes_on_the_results": {"notes": ["No lower state came from starting with parallel or opposed spins. The relaxation ended with a net 0.12 μB in its cell of 6 atoms, which counts as only a trace, so the final run had no spin."], "on_the_method": {"known_error": "On compounds with a large volume per atom in our tests, it missed measured formation enthalpies by 0.06 eV per atom and volumes by 1.7% on average. Its competing phases and elements may have used any of our builds. Put on one zero, their energies agreed within 0.13 meV per atom in nine of ten, but about one magnetic run in fifty ended in another state."}}, "run_times": {"relaxation_and_ground_state": ["The learned potential PET-MAD, first guess at the structure, which DFT may not use (6 atoms): 16 s on 4 vCPUs (AMD EPYC).", "r²SCAN+rVV10 single point, 8 runs (6 atoms): from 8 s (150 k-points, light settings) to 26 s (150 k-points, spin-polarised, light settings) on 4 vCPUs (AMD EPYC), summing to 1.8 min.", "r²SCAN+rVV10 single point, 2 runs (12 atoms, 100 k-points, spin-polarised, light settings): 12 to 14 s each on 16 vCPUs (AMD EPYC).", "r²SCAN+rVV10 relaxation, 2 runs (6 atoms, 5 steps): 10 s (392 k-points) and 14 s (150 k-points, spin-polarised) on 16 vCPUs (AMD EPYC).", "r²SCAN+rVV10 single point with band energies (6 atoms, 245 k-points, bands at 108 k-points): 9 s on 16 vCPUs (AMD EPYC).", "r²SCAN+rVV10 single point with density of states (6 atoms, 72 k-points, 576-point k-mesh for the density of states): 14 s on 4 vCPUs (AMD EPYC).", "r²SCAN+rVV10+SOC single point with density of states (6 atoms, 72 k-points, 576-point k-mesh for the density of states): 14 s on 16 vCPUs (AMD EPYC).", "Together these used 29 vCPU-minutes."]}}